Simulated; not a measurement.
{"series": "on β-Si₃N₄(0001) with 6.0 NH₂ and 6.0 NH per nm²: first a precursor of Al binds at N–H and loses Me as CH₄; and in this step NH₃ replaces the grafted group's Me with NH₂, releasing CH₄, helped by one NH₃ from the gas, which passes the proton on", "what_changes": "the rest of the precursor", "about": "These values are gathered from the members' own records, and the series may have further members that aren't given here. A pair of members is compared in the methods that have both. The methods disagree on it if two put it in opposite orders, each by more than any stated margin, and it's otherwise too close to tell if one is within that margin. Signs are counted likewise. A percentage is null where the mean size is within the margin. Agreement between methods doesn't show that they're right.", "quantities": [{"quantity": "the adsorption energy, in eV", "methods_and_checks": ["Plane-wave PAW DFT on slabs in VASP 6.6.1, with no zero-point terms. A learned potential proposed the structures, r²SCAN+rVV10 converged them, and any other method is a single point on those. This sort of step missed our check against measurements. Against 4 measured apparent activation energies, of silanes with silica's OH and of water with Al–CH₃, with zero-point terms added, r²SCAN+rVV10 was off by 0.27 eV on average (31% of their mean size), and too low in 2. On the same structures the error was 0.26 eV (30%) in HSE06-D3(BJ), 0.28 eV (33%) in rev-vdW-DF2, 0.48 eV (56%) in RPBE. Of 5 differences over 0.3 eV between those cases, r²SCAN+rVV10 had the right sign in 3, and was off by 0.45 eV (55%) on average. One reference was measured in supercritical CO₂, and one is our slope through two measured rates. No barrier of a metal precursor, or on a nitride, was checked. As a rough test of energies, one molecule's ligand exchanges in r²SCAN+rVV10 released this share of a whole cycle's measured heat, which includes the film's condensation: 72% for Al₂O₃. These checks, and any counts of repeated searches, are from calculations in our DFT code, another code. On our DFT code's structures for 81 cases, VASP's barriers and energies differed from that code's by a mean 0.016 eV in r²SCAN+rVV10 (1.4% of their mean size), by 0.009 eV or less in HSE06-D3(BJ) and RPBE (under 1%), and by 0.031 eV in rev-vdW-DF2 (3%). In the 38 quickest of 64 cases that were repeated whole, r²SCAN+rVV10's values differed by a median 0.013 eV (1%). But three of those searches ended with another path or site, and had values up to fourfold, or 1.5 eV, apart. RPBE has no dispersion term, so can put a state that dispersion binds, as it does a large adsorbed molecule, far too high. The methods' agreement is therefore also counted without it."], "members": [{"member": "AlMe₂(OiPr) monomer", "r²SCAN+rVV10": -0.78, "HSE06-D3(BJ)": -0.77, "rev-vdW-DF2": -0.73, "RPBE": -0.13}, {"member": "AlMe₂Cl monomer", "note": "Its own record lists a doubt.", "r²SCAN+rVV10": -0.78, "HSE06-D3(BJ)": -0.76, "rev-vdW-DF2": -0.72, "RPBE": -0.13}], "agreement": {"margin": 0.03, "all methods but RPBE": {"on_each_member's_sign": {"agree": 2, "disagree": 0}, "on_each_pair's_order": {"agree": 0, "disagree": 0, "too_close_to_tell": 1}}, "all methods": {"on_each_member's_sign": {"agree": 2, "disagree": 0}, "on_each_pair's_order": {"agree": 0, "disagree": 0, "too_close_to_tell": 1}}, "HSE06-D3(BJ) against r²SCAN+rVV10": {"on_each_member's_sign": {"agree": 2, "disagree": 0}, "on_each_pair's_order": {"agree": 0, "disagree": 0, "too_close_to_tell": 1}, "mean_difference": 0.015, "mean_absolute_difference_as_percent_of_the_mean_size": 1.9, "mean_absolute_difference_in_changes_between_members_as_percent_of_their_mean_size": null}, "rev-vdW-DF2 against r²SCAN+rVV10": {"on_each_member's_sign": {"agree": 2, "disagree": 0}, "on_each_pair's_order": {"agree": 0, "disagree": 0, "too_close_to_tell": 1}, "mean_difference": 0.055, "mean_absolute_difference_as_percent_of_the_mean_size": 7.1, "mean_absolute_difference_in_changes_between_members_as_percent_of_their_mean_size": null}, "RPBE against r²SCAN+rVV10": {"on_each_member's_sign": {"agree": 2, "disagree": 0}, "on_each_pair's_order": {"agree": 0, "disagree": 0, "too_close_to_tell": 1}, "mean_difference": 0.65, "mean_absolute_difference_as_percent_of_the_mean_size": 83.3, "mean_absolute_difference_in_changes_between_members_as_percent_of_their_mean_size": null}}}, {"quantity": "the reaction energy, in eV", "methods_and_checks": ["Plane-wave PAW DFT on slabs in VASP 6.6.1, with no zero-point terms. A learned potential proposed the structures, r²SCAN+rVV10 converged them, and any other method is a single point on those. This sort of step missed our check against measurements. Against 4 measured apparent activation energies, of silanes with silica's OH and of water with Al–CH₃, with zero-point terms added, r²SCAN+rVV10 was off by 0.27 eV on average (31% of their mean size), and too low in 2. On the same structures the error was 0.26 eV (30%) in HSE06-D3(BJ), 0.28 eV (33%) in rev-vdW-DF2, 0.48 eV (56%) in RPBE. Of 5 differences over 0.3 eV between those cases, r²SCAN+rVV10 had the right sign in 3, and was off by 0.45 eV (55%) on average. One reference was measured in supercritical CO₂, and one is our slope through two measured rates. No barrier of a metal precursor, or on a nitride, was checked. As a rough test of energies, one molecule's ligand exchanges in r²SCAN+rVV10 released this share of a whole cycle's measured heat, which includes the film's condensation: 72% for Al₂O₃. These checks, and any counts of repeated searches, are from calculations in our DFT code, another code. On our DFT code's structures for 81 cases, VASP's barriers and energies differed from that code's by a mean 0.016 eV in r²SCAN+rVV10 (1.4% of their mean size), by 0.009 eV or less in HSE06-D3(BJ) and RPBE (under 1%), and by 0.031 eV in rev-vdW-DF2 (3%). In the 38 quickest of 64 cases that were repeated whole, r²SCAN+rVV10's values differed by a median 0.013 eV (1%). But three of those searches ended with another path or site, and had values up to fourfold, or 1.5 eV, apart. RPBE has no dispersion term, so can put a state that dispersion binds, as it does a large adsorbed molecule, far too high. The methods' agreement is therefore also counted without it."], "members": [{"member": "AlMe₂(OiPr) monomer", "r²SCAN+rVV10": -0.91, "HSE06-D3(BJ)": -0.83, "rev-vdW-DF2": -0.85, "RPBE": -0.84}, {"member": "AlMe₂Cl monomer", "note": "Its own record lists a doubt.", "r²SCAN+rVV10": -1.14, "HSE06-D3(BJ)": -1.06, "rev-vdW-DF2": -1.09, "RPBE": -1.06}], "agreement": {"margin": 0.03, "all methods but RPBE": {"on_each_member's_sign": {"agree": 2, "disagree": 0}, "on_each_pair's_order": {"agree": 1, "disagree": 0}}, "all methods": {"on_each_member's_sign": {"agree": 2, "disagree": 0}, "on_each_pair's_order": {"agree": 1, "disagree": 0}}, "HSE06-D3(BJ) against r²SCAN+rVV10": {"on_each_member's_sign": {"agree": 2, "disagree": 0}, "on_each_pair's_order": {"agree": 1, "disagree": 0}, "mean_difference": 0.08, "mean_absolute_difference_as_percent_of_the_mean_size": 7.8, "mean_absolute_difference_in_changes_between_members_as_percent_of_their_mean_size": 0.0}, "rev-vdW-DF2 against r²SCAN+rVV10": {"on_each_member's_sign": {"agree": 2, "disagree": 0}, "on_each_pair's_order": {"agree": 1, "disagree": 0}, "mean_difference": 0.055, "mean_absolute_difference_as_percent_of_the_mean_size": 5.4, "mean_absolute_difference_in_changes_between_members_as_percent_of_their_mean_size": 4.3}, "RPBE against r²SCAN+rVV10": {"on_each_member's_sign": {"agree": 2, "disagree": 0}, "on_each_pair's_order": {"agree": 1, "disagree": 0}, "mean_difference": 0.075, "mean_absolute_difference_as_percent_of_the_mean_size": 7.3, "mean_absolute_difference_in_changes_between_members_as_percent_of_their_mean_size": 4.3}}}]}